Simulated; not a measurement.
{"material": "amorphous SiO₂/largely crystalline HfO₂ with an oxide layer of 50% Nb and 50% Ti", "family": "dipole layers between amorphous silica and largely crystalline hafnia", "design": {"dopant": "Nb", "codopant": "Ti", "share": 50}, "added_cations_1e14_per_cm2": {"Nb": 3.63, "Ti": 3.63}, "method": "Learned potentials made this structure. NEP89 quenched the two films, and PET-MAD relaxed them, and then, with every mass set to 25 u, melted the middle of the stack at 5000 K, held it at 3200 K for 4.5 ps, cooled it to 1400 K in 9 ps and then to 100 K, and relaxed it. r²SCAN at 500 eV (PAW, Γ point, dipole correction) then relaxed it for up to 12 steps, towards 0.12 eV/Å. Atoms tagged 0 stayed where the potentials put them, and those tagged 2 moved as one body. The undoped stacks' and crystalline oxides' values were calculated beforehand in the DFT code, with the same PAW files. A threshold shift is the vacuum step of a blank, which is the same stack with a layer of HfO₂, less this stack's.", "check_against_measurements": "This method missed its check: for six elements, differences between mean shifts were 0.32 V off, where 0.25 was allowed and predicting no change gives 0.44. That supports a large change's direction, and not its size. The other quantities are unchecked. No measured shift was compared for Nb. Measured with Ti alone, in other stacks: about +0.25 V for 1 nm of its oxide (Maeng et al., Applied Physics Letters 96, 082905, 2010).", "limits": "There is no silicon channel, gate metal or fixed charge, and the layer was put at the interface by hand. The potentials have no explicit long-range electrostatics. PET-MAD's energies favour large dipoles more than r²SCAN's do, so it probably exaggerates differences between layers. The slab's free faces can set its gap. The melt's height is fixed by an assumed volume for each oxide, which the added thickness mostly repeats.", "note": "This is one small glass. Its step scatters from glass to glass by 0.6 to 1.2 V, depending on the layer, so only the mean of many is a prediction. A state's shares are as the DFT code divides it among the atoms, and another division would give other shares.", "zero_of_the_shifts": "The blank only adds HfO₂ to HfO₂, which should shift nothing, yet its vacuum step lies 0.26 ± 0.05 V from that of the stack with no layer, for an unknown cause. So the zero of these shifts is unsure by about that much, and those from the blank were mostly more negative than the measured ones. This layer's mean shift is negative from the blank and positive from the stack with no layer, so the calculation doesn't show which way it moves a threshold.", "threshold_shift_of_all_cells_V": {"mean": -0.101, "standard_error": 0.06, "cells": 127, "mean_from_the_stack_with_no_layer": 0.162}, "r2SCAN": {"vacuum_step_hafnia_less_silica_eV": -1.61, "slab_gap_eV": 2.944, "highest_filled_state_shares": {"O": 0.94, "Si": 0.0, "Hf": 0.03, "Ti": 0.02, "Nb": 0.01}, "lowest_empty_state_shares": {"O": 0.25, "Si": 0.0, "Hf": 0.03, "Ti": 0.48, "Nb": 0.25}, "threshold_shift_V": 0.694, "largest_force_left_eV_per_angstrom": 0.28, "dopants": {"Nb": {"effective_coordination_number": 4.15, "oxygen_bond_angstrom": 1.885, "share_of_its_oxygens_on_Si": 0.2, "share_of_its_oxygens_on_Hf": 0.47}, "Ti": {"effective_coordination_number": 4.69, "oxygen_bond_angstrom": 1.887, "share_of_its_oxygens_on_Si": 0.25, "share_of_its_oxygens_on_Hf": 0.65}}, "Si_O_Si_bridges": 42, "oxygens_on_one_Si": 12, "O_O_bonds": 0}, "structure_from_the_learned_potentials": {"cell_angstrom": [10.5, 10.5, 30.0], "elements": "O O O O O O O O O O Si O O Si O Si O Si Si Si O O Si O Si Si O O O O O O O O O Si Si Si Si O O O O Si Si Si Si O O O O O O Si O Si Si Si O Si Si O O O Si O O O O O O O O O Hf O O Hf O O O O Hf Hf O Hf Hf O O O O O O O Hf Hf Hf O O O Hf O O O O Hf O O O O O Hf Hf O O O O Hf O O O Hf Hf O O Hf Hf O O O Hf O Hf O O Hf Hf O Hf O Hf O O O O O Ti O O O Nb Ti O Nb O O O Ti O O Nb O O O O Nb O O O Ti", "tags": "11111101011001100110110011000111111010000000110010101101010001010100000021221212222211112112111112211221111222121222221121212211222221111121221111111111111111111111111111", "positions_angstrom": [[2.751, 2.161, 11.408], [4.986, 4.648, 18.95], [9.552, 10.385, 11.174], [1.421, 0.389, 10.123], [9.792, 5.329, 11.638], [8.128, 1.976, 12.281], [4.453, 9.65, 7.097], [10.335, 0.964, 13.444], [8.537, 1.467, 6.648], [8.481, 7.158, 10.991], [3.659, 6.013, 12.621], [7.376, 3.233, 5.335], [0.946, 4.693, 7.337], [3.386, 2.969, 12.636], [5.839, 0.162, 10.964], [6.876, 3.673, 9.259], [5.668, 2.308, 6.86], [6.762, 9.858, 14.122], [1.439, 1.975, 10.514], [7.638, 4.477, 6.376], [7.552, 4.682, 10.31], [6.97, 2.119, 9.711], [7.037, 1.801, 6.12], [3.736, 7.984, 9.156], [8.348, 9.548, 16.787], [10.433, 10.287, 9.829], [4.227, 7.091, 6.749], [0.634, 2.072, 6.928], [2.06, 8.692, 7.23], [8.315, 6.483, 13.662], [3.014, 4.523, 12.574], [4.3, 6.202, 11.114], [7.578, 9.496, 12.706], [0.06, 2.318, 11.294], [10.04, 6.096, 17.403], [10.15, 5.696, 7.361], [9.277, 6.739, 12.396], [1.544, 3.213, 7.666], [5.978, 0.838, 9.507], [6.539, 0.26, 5.743], [0.088, 8.867, 9.063], [5.784, 6.479, 8.726], [7.687, 3.846, 7.874], [4.573, 2.698, 7.986], [6.147, 9.344, 11.87], [4.918, 7.17, 9.967], [0.469, 8.68, 7.481], [9.09, 5.178, 6.236], [5.871, 8.143, 10.848], [5.279, 3.87, 8.901], [5.348, 9.358, 13.341], [10.352, 9.984, 6.705], [2.553, 2.359, 13.942], [9.553, 1.279, 12.05], [9.738, 0.863, 8.835], [1.332, 7.758, 13.758], [5.798, 6.813, 7.118], [8.849, 5.683, 10.326], [4.536, 1.378, 8.942], [9.944, 0.983, 7.235], [3.575, 8.362, 7.567], [4.606, 6.091, 13.933], [6.461, 5.6, 6.289], [1.663, 9.341, 13.974], [6.073, 9.755, 6.96], [6.624, 0.957, 14.363], [9.519, 5.755, 8.854], [6.605, 8.215, 6.808], [3.15, 3.108, 7.325], [6.627, 10.364, 8.376], [1.504, 2.949, 9.254], [10.481, 7.232, 6.964], [4.677, 1.242, 22.847], [4.963, 2.675, 12.674], [1.175, 7.964, 24.237], [1.172, 9.218, 22.654], [9.874, 10.394, 21.082], [6.424, 5.379, 23.137], [2.092, 9.127, 16.958], [1.177, 6.492, 22.849], [6.423, 4.004, 24.607], [8.171, 9.22, 22.654], [9.924, 5.381, 23.137], [4.676, 2.712, 24.239], [9.821, 9.404, 18.951], [9.698, 6.29, 19.458], [9.87, 0.995, 18.724], [7.856, 7.177, 19.619], [8.174, 6.495, 22.847], [3.437, 0.578, 15.358], [8.898, 0.549, 16.984], [1.178, 3.966, 22.657], [9.638, 8.57, 16.484], [6.389, 9.848, 20.604], [2.889, 6.289, 19.26], [1.152, 3.724, 20.607], [7.871, 5.306, 15.144], [2.926, 1.564, 24.664], [2.924, 4.005, 24.615], [4.872, 1.721, 19.495], [8.237, 3.311, 20.575], [9.92, 1.566, 24.664], [2.926, 6.816, 24.665], [6.299, 5.265, 21.051], [4.962, 7.176, 19.527], [4.605, 6.047, 15.936], [7.96, 1.515, 19.339], [6.424, 9.256, 24.612], [8.175, 1.247, 22.838], [4.675, 6.494, 22.845], [2.787, 2.517, 20.556], [9.922, 0.13, 23.138], [4.747, 3.494, 20.584], [6.423, 6.813, 24.664], [9.924, 6.815, 24.663], [4.68, 9.219, 22.652], [4.672, 3.967, 22.656], [2.924, 0.13, 23.137], [9.977, 7.751, 20.887], [9.95, 4.998, 21.006], [1.174, 1.242, 22.854], [4.472, 8.839, 20.564], [4.676, 7.964, 24.237], [10.122, 2.456, 20.399], [2.925, 9.257, 24.606], [8.174, 2.714, 24.233], [6.284, 0.491, 18.743], [4.163, 9.839, 18.786], [8.174, 3.972, 22.651], [6.429, 1.563, 24.662], [8.174, 7.964, 24.238], [9.923, 4.007, 24.608], [6.427, 0.127, 23.136], [3.03, 1.932, 17.735], [8.076, 4.712, 19.132], [0.973, 9.111, 20.383], [8.387, 9.032, 20.353], [2.706, 7.857, 20.611], [1.174, 2.715, 24.241], [6.987, 3.858, 14.252], [2.925, 5.377, 23.142], [9.919, 9.257, 24.609], [3.01, 10.348, 21.018], [1.226, 4.857, 18.951], [9.478, 4.263, 15.577], [5.481, 0.407, 16.943], [6.669, 2.394, 13.303], [1.817, 3.952, 16.073], [1.336, 0.389, 19.18], [6.469, 2.698, 21.123], [3.154, 2.578, 16.038], [3.063, 1.026, 19.477], [4.437, 3.846, 15.898], [3.947, 9.744, 16.681], [2.479, 7.096, 12.835], [7.401, 9.239, 15.458], [6.505, 5.932, 16.464], [6.388, 5.83, 19.387], [1.067, 7.462, 18.846], [4.606, 8.209, 16.011], [0.221, 4.315, 16.956], [2.967, 5.053, 20.948], [0.998, 1.194, 15.949], [1.186, 7.091, 15.236], [7.415, 9.324, 18.162], [1.463, 0.68, 14.362], [10.275, 2.822, 17.845], [3.202, 6.25, 17.316], [10.475, 7.691, 12.874], [0.743, 7.86, 16.895]]}, "structure_after_r2SCAN": {"cell_angstrom": [10.5, 10.5, 30.0], "elements": "O O O O O O O O O O Si O O Si O Si O Si Si Si O O Si O Si Si O O O O O O O O O Si Si Si Si O O O O Si Si Si Si O O O O O O Si O Si Si Si O Si Si O O O Si O O O O O O O O O Hf O O Hf O O O O Hf Hf O Hf Hf O O O O O O O Hf Hf Hf O O O Hf O O O O Hf O O O O O Hf Hf O O O O Hf O O O Hf Hf O O Hf Hf O O O Hf O Hf O O Hf Hf O Hf O Hf O O O O O Ti O O O Nb Ti O Nb O O O Ti O O Nb O O O O Nb O O O Ti", "tags": "11111101011001100110110011000111111010000000110010101101010001010100000021221212222211112112111112211221111222121222221121212211222221111121221111111111111111111111111111", "positions_angstrom": [[3.057, 2.056, 11.201], [5.031, 4.138, 18.618], [9.657, 10.424, 11.177], [1.496, 0.367, 10.029], [9.868, 5.137, 11.558], [8.365, 2.057, 12.364], [4.453, 9.65, 7.097], [10.462, 0.761, 13.479], [8.537, 1.467, 6.648], [8.528, 7.02, 11.129], [3.856, 5.766, 12.538], [7.376, 3.233, 5.335], [0.946, 4.693, 7.337], [3.648, 2.766, 12.517], [5.8, 0.126, 10.93], [6.876, 3.673, 9.259], [5.668, 2.308, 6.86], [6.879, 9.816, 14.01], [1.625, 1.931, 10.479], [7.638, 4.477, 6.376], [7.545, 4.67, 10.315], [6.972, 2.117, 9.722], [7.037, 1.801, 6.12], [3.736, 7.984, 9.156], [8.519, 9.055, 16.496], [10.48, 10.3, 9.805], [4.227, 7.091, 6.749], [0.634, 2.072, 6.928], [2.06, 8.692, 7.23], [8.661, 6.208, 13.811], [3.169, 4.297, 12.522], [4.373, 6.044, 11.011], [7.626, 9.483, 12.561], [0.369, 2.255, 11.454], [9.924, 5.382, 17.024], [10.15, 5.696, 7.361], [9.43, 6.498, 12.426], [1.544, 3.213, 7.666], [5.978, 0.838, 9.507], [6.539, 0.26, 5.743], [0.088, 8.867, 9.063], [5.784, 6.479, 8.726], [7.687, 3.846, 7.874], [4.573, 2.698, 7.986], [6.158, 9.323, 11.816], [4.91, 7.136, 9.947], [0.469, 8.68, 7.481], [9.09, 5.178, 6.236], [5.851, 8.088, 10.855], [5.279, 3.87, 8.901], [5.418, 9.367, 13.309], [10.352, 9.984, 6.705], [2.836, 1.99, 13.742], [9.743, 1.271, 12.107], [9.738, 0.863, 8.835], [1.503, 7.468, 13.677], [5.798, 6.813, 7.118], [8.873, 5.612, 10.329], [4.536, 1.378, 8.942], [9.944, 0.983, 7.235], [3.575, 8.362, 7.567], [4.906, 5.764, 13.766], [6.461, 5.6, 6.289], [1.787, 9.047, 13.931], [6.073, 9.755, 6.96], [6.862, 0.899, 14.367], [9.519, 5.755, 8.854], [6.605, 8.215, 6.808], [3.15, 3.108, 7.325], [6.627, 10.364, 8.376], [1.504, 2.949, 9.254], [10.481, 7.232, 6.964], [4.851, 0.616, 22.493], [5.242, 2.612, 12.659], [1.348, 7.337, 23.882], [1.346, 8.591, 22.299], [10.041, 9.786, 20.69], [6.597, 4.753, 22.782], [2.246, 8.74, 16.745], [1.351, 5.866, 22.494], [6.597, 3.378, 24.252], [8.345, 8.593, 22.299], [10.098, 4.754, 22.782], [4.85, 2.086, 23.884], [10.125, 8.777, 18.546], [9.85, 5.667, 19.108], [10.102, 0.43, 18.431], [8.031, 6.588, 19.277], [8.348, 5.868, 22.492], [3.668, 0.176, 15.16], [9.25, -0.023, 16.656], [1.351, 3.34, 22.302], [9.596, 7.879, 16.158], [6.58, 9.281, 20.327], [3.146, 5.653, 18.881], [1.326, 3.145, 20.253], [8.432, 5.154, 15.42], [3.1, 0.938, 24.31], [3.098, 3.379, 24.26], [5.022, 1.194, 19.214], [8.403, 2.722, 20.242], [10.093, 0.939, 24.309], [3.1, 6.189, 24.31], [6.482, 4.626, 20.654], [5.198, 6.615, 19.204], [5.003, 5.526, 15.739], [8.178, 0.971, 18.989], [6.598, 8.629, 24.258], [8.349, 0.621, 22.484], [4.848, 5.868, 22.491], [2.956, 1.932, 20.332], [10.096, -0.497, 22.783], [4.94, 2.957, 20.263], [6.597, 6.187, 24.309], [10.098, 6.189, 24.308], [4.854, 8.592, 22.297], [4.845, 3.341, 22.301], [3.098, -0.497, 22.782], [10.173, 7.151, 20.497], [10.128, 4.403, 20.654], [1.347, 0.616, 22.499], [4.666, 8.242, 20.222], [4.85, 7.337, 23.882], [10.311, 1.87, 20.112], [3.098, 8.63, 24.251], [8.348, 2.087, 23.878], [6.47, -0.008, 18.534], [4.367, 9.309, 18.504], [8.348, 3.345, 22.296], [6.603, 0.936, 24.307], [8.347, 7.338, 23.883], [10.097, 3.381, 24.254], [6.6, -0.499, 22.782], [3.238, 1.511, 17.553], [8.236, 4.104, 18.789], [1.177, 8.511, 20.032], [8.58, 8.43, 19.968], [2.896, 7.252, 20.164], [1.348, 2.089, 23.886], [7.236, 3.838, 14.507], [3.099, 4.751, 22.787], [10.093, 8.63, 24.254], [3.171, 9.719, 20.697], [1.403, 4.296, 18.58], [9.81, 3.7, 15.201], [5.689, -0.056, 16.726], [6.926, 2.447, 13.441], [2.139, 3.506, 15.839], [1.536, -0.149, 18.894], [6.649, 2.067, 20.768], [3.467, 2.116, 15.854], [3.244, 0.482, 19.227], [4.759, 3.394, 15.708], [4.158, 9.282, 16.437], [2.72, 6.871, 12.83], [7.486, 8.972, 15.228], [6.797, 5.549, 16.681], [6.573, 5.238, 18.917], [1.212, 6.803, 18.427], [4.843, 7.758, 15.818], [0.468, 3.694, 16.626], [3.134, 4.462, 20.61], [1.317, 0.895, 15.823], [1.304, 6.726, 15.116], [7.654, 8.87, 17.925], [1.656, 0.404, 14.197], [10.455, 2.265, 17.581], [3.507, 5.743, 16.96], [10.688, 7.436, 12.748], [0.868, 7.563, 16.721]]}, "run_times": ["melt and quench of 2 cells with the learned potential PET-MAD, 64 runs (170 atoms): 3,146 to 6,176 s each on 4 vCPUs (AMD EPYC, Intel Xeon).", "r²SCAN relaxation, 128 runs (170 atoms): 121 to 944 s each on 16 vCPUs (AMD EPYC, Intel Xeon).", "HSE06 single point, 4 runs (170 atoms): 525 to 1,645 s each on 16 vCPUs (AMD EPYC, Intel Xeon)."]}